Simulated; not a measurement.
{"material": "amorphous Be₀.₆Hf₀.₄O₁.₄ on GaN", "family": "amorphous insulators on GaN and silicon carbide", "design": {"channel": "GaN", "host": "Be", "guest": "Hf", "share": 0.4, "nitrogen": 0}, "what": "band alignment of amorphous Be₀.₆Hf₀.₄O₁.₄ on GaN(0001)", "method": "The line-up is the mean of 10 stacks in r²SCAN, and the insulator's edges are the median of 6 vibrating cells in dielectric-dependent PBE0. All were quenched with the learned potential PET-MAD. The channel's edges are HSE06's, with spin–orbit coupling. The code is our DFT code, but for the channel's lattice and spin–orbit shift and the permittivity, which are VASP's. The interfaces are abrupt, with no interlayer. A stack has a gap if r²SCAN gives it over 0.3 eV at its one k-point. The others are averaged in, and the barriers are unsound if they are the majority. The optical permittivity is from r²SCAN in VASP.", "check_against_measurements": {"summary": "Barriers for holes were compared with 18 photoemission values from three groups, mostly of simple oxides on GaN. A change of insulator within one group's values was 0.63 eV off, against 1.03 eV for predicting no change, but among the metal oxides alone it was hardly better than predicting no change. Barriers for electrons failed the same check (1.6 eV off, no better than no change), and oxynitrides, the interface's own dipole and the other properties are unchecked.", "properties": {"barrier for holes": {"bar": "missed, with an error in a change of 0.63 eV, where 0.5 was allowed and predicting no change gives 1.03", "least_change_taken_as_resolved": "0.65 eV"}}, "failed": {"barrier for electrons": "an error in a change of 1.63 eV, against a bar of 0.50 and 1.60 for predicting no change"}}, "known_limit": "Against 12 measured cases on GaN and SiC, ten of this method's conduction edges were within about 0.8 eV, as often high as low. MgO's was about 3 eV too low, and that of an oxide of Al and Ti 1.5 eV too high. So a change in the barrier for electrons between insulators was no better than predicting none.", "caveats": ["By our own rule, a cell is partly crystallised if its cations' strongest Bragg peak is over half a perfect crystal's. Glassy ones have 0.15 to 0.4 of it, and some lie between.", "The hybrid's gaps of these glasses can miss those of real films by about 2 eV either way. Silica's is 9.9 eV against a measured 8.9 (Afanas'ev and Stesmans, 2000), and MgO's barriers on GaN are 2.3 eV for holes and 0.1 for electrons, against a measured 1.2 and 2.8 (Supardan and colleagues, 2019)."], "percent_of_stacks_with_a_gap": 100.0, "channel_gap_ev": 3.154, "values": {"electron_barrier_ev": 2.467, "hole_barrier_ev": 1.333, "insulator_gap_ev": 6.953, "density_g_cm3": 6.359, "optical_permittivity": 3.496}, "standard_errors_of_sampling": {"electron_barrier_ev": 0.116, "hole_barrier_ev": 0.075, "insulator_gap_ev": 0.116, "density_g_cm3": 0.053, "optical_permittivity": 0.023}, "partly_crystallised_but_counted_with_the_rest": {"stacks": "0 of 10", "cells_of_the_glass": "0 of 6"}, "definitions": "The barrier for holes is the channel's valence edge less the insulator's, and that for electrons is the insulator's conduction edge less the channel's. By our own rule, the glass's valence edge passes over one filled level for every 20 anions, which in oxides usually puts it 0.2 to 0.7 eV under the highest, and with nitrogen can put it further. Its conduction edge passes over up to as many empty levels that are spread over fewer than ten atoms.", "run_times": ["r²SCAN and HSE06 on the channel's crystal in our DFT code (4 atoms): 11 s on 16 vCPUs (Intel Xeon).", "melt, quench and vibrations of the glass with PET-MAD, 6 runs (120 atoms): 1,316 to 4,186 s each on 4 vCPUs (AMD EPYC, Intel Xeon).", "r²SCAN relaxation of the glass in our DFT code, 6 runs (120 atoms): 196 to 1,055 s each on 16 vCPUs (AMD EPYC, Intel Xeon).", "levels of the glass in our DFT code, once with HSE06 and twice with dielectric-dependent PBE0, 6 runs (120 atoms): 458 to 954 s each on 16 vCPUs (AMD EPYC, Intel Xeon).", "melt and quench of the insulator on the channel with PET-MAD, 10 runs (304 atoms): 1,325 to 2,072 s each on 16 vCPUs (AMD EPYC, Intel Xeon).", "r²SCAN relaxation of the stack in our DFT code, 10 runs (394 atoms): 424 to 914 s each on 16 vCPUs (AMD EPYC, Intel Xeon)."]}